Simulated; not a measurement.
{"formula": "Ta3N5", "space_group": "Cmcm", "property": "a dopant's or impurity's charge states, levels and formation energy", "of": {"defect": "Pb on Ta's site", "site": ["Ta", "8f", 0, 0.1334, 0.56]}, "series": ["Guests on Ta's site in Ta3N5 (Cmcm)", "Pb on Ta's site in different crystals"], "results": {"r²SCAN": {"method": {"name": "r²SCAN supercell at one k-point, searched from several starting structures in PBEsol, corrected for its size, and set against HSE06's band edges, with the energies of the states that are stable or nearly so from a larger supercell of 160 atoms", "program": "VASP 6.6.1 for the supercells and the alignment of the band edges, and our DFT code for the host's permittivities, gap in HSE06 and competing phases, with our own scripts for the search, the relaxations and the size correction", "known_error": "As it's run here, 23 levels of single acceptors were 0.20 eV from measured ones on average, or 48% of their mean depth, and mostly too deep. It gave no value for 1 more, which may be the harder ones. The tests of the method as it's run here weren't blind: the calculation, and our rules for which values count, were refined after results on those cases had been seen, though nothing was fitted to them. With earlier builds and no larger supercell, a blind test missed our pass mark on 15 acceptors, whose depths were 0.20 eV from measured ones on average (75% of the mean depth), and mostly too large. Formation energies were checked only for 8 interstitial 3d metals in Si, and were 0.43 eV (16%) from measured ones on average, and mostly too low.", "formation_energies": "They are VASP's, all lowered by 0.03 eV, which is our DFT code's difference from it on single points at a charge of −1, each with its own elements. That is because VASP's PAW files here are lighter. At a charge of +3 the shifted energy still lies about 0.15 eV above our DFT code's."}, "values": {"host_band_gap_in_HSE06_eV": 2.27, "stable_charges": [3, -1, -3], "further_charges_may_be_stable": true, "transition_levels": [{"charges": "+3/-1", "above_valence_band_eV": 0.96, "below_conduction_band_eV": 1.31}, {"charges": "-1/-3", "above_valence_band_eV": 2.13, "below_conduction_band_eV": 0.14}], "formation_energy_with_fermi_level_at_valence_band_top_eV": {"+3": 3.36, "+2": 4.69, "-1": 7.19, "-2": 9.4, "-3": 11.44}, "formation_energy_with_fermi_level_in_mid_gap_eV": 6.05, "growth_for_these_energies": {"chemical_potentials_from_elements_at_0_K_eV": {"Pb": 0.0, "Ta": -1.74}, "in_equilibrium_with": ["elemental Pb", "solid Ta₃N₄ (structure from our own calculations)"]}}, "bader_charges": {"method": "Bader's partition of r²SCAN's density in our DFT code, on VASP's structures and spins, in units of e. They are usually much smaller than formal charges.", "by_the_cell's_charge": {"+3": {"guest": 1.15, "atom_that_it_replaces": 2.69, "nearest_neighbours": [{"element": "N", "count": 2, "mean_charge": -1.57, "in_the_perfect_crystal": -1.61}]}, "−1": {"guest": 1.87, "atom_that_it_replaces": 2.69, "nearest_neighbours": [{"element": "N", "count": 6, "mean_charge": -1.57, "in_the_perfect_crystal": -1.63}]}, "−3": {"guest": 1.31, "atom_that_it_replaces": 2.69, "nearest_neighbours": [{"element": "N", "count": 5, "mean_charge": -1.56, "in_the_perfect_crystal": -1.62}]}}}, "second_code": {"method": "Our DFT code repeated the stable states in r²SCAN as single points on VASP's structures and spins, with its own PAW files and its own energies of the elements. It then searched each for a lower electronic state, with the spin free and the atoms held. The structures, the band edges, any change in a larger supercell and any hydrogen-like estimate are taken from the first calculation, so those aren't checked.", "levels_above_valence_band": {"(+3/−1)": {"VASP_eV": 0.96, "dft_eV": 0.99, "difference_as_percent_of_the_gap": 1.6}, "(−1/−3)": {"VASP_eV": 2.13, "dft_eV": 2.1, "difference_as_percent_of_the_gap": -1.0}}, "formation_energy_from_the_elements_in_mid_gap": {"VASP_eV": 7.82, "dft_eV": 7.8, "difference_as_percent": -0.4}, "search_by_charge": {"+3": "It found no state more than 0.05 eV lower.", "−1": "It found no state more than 0.05 eV lower.", "−3": "It found no state more than 0.05 eV lower."}}, "g0w0": {"method": "Our DFT code ran G₀W₀ from r²SCAN, without spin–orbit coupling, on the host's own cell, with a k-mesh of 4×4×2, and on the defect's closed shells, with the supercell's 80 sites and one k-point. A closed shell's quasiparticle gives the level with the atoms held, and our own code corrects that for the cell's size, taking its charge as a point. VASP's energy of the relaxation that follows is added where an electron leaves, and subtracted where one arrives. A level that takes several electrons at once is the mean of its steps. These levels weren't converged in the cell's size or checked against measurements, and a d or f level can depend strongly on the functional from which G₀W₀ starts.", "host's_gap_eV": 2.08, "levels": {"(−1/−3)": {"r²SCAN's_level_as_percent_of_HSE06's_gap": 94, "G₀W₀'s_level_above_its_valence_band_eV": 2.0, "as_percent_of_its_gap": 96, "steps": [{"from_charge": -1, "to_charge": -2, "G₀W₀'s_level_with_the_atoms_held_eV": 2.47, "r²SCAN's_relaxation_energy_eV": 0.38, "change_in_a_larger_supercell_eV": 0.04}, {"from_charge": -3, "to_charge": -2, "G₀W₀'s_level_with_the_atoms_held_eV": 1.43, "r²SCAN's_relaxation_energy_eV": 0.42, "change_in_a_larger_supercell_eV": 0.03}]}}}}, "HSE06": {"method": {"name": "HSE06 supercell at one k-point, with the atoms relaxed from where r²SCAN left them after a search in PBEsol, and corrected for its size, with r²SCAN's changes of energy in a larger supercell of 160 atoms", "program": "Our DFT code, after the semilocal runs in VASP 6.6.1, with our own scripts for the search, the relaxations and the size correction", "known_error": "As it's run here, 22 levels of single acceptors were 0.12 eV from measured ones on average, or 29% of their mean depth. It gave no value for 2 more, which may be the harder ones. The tests of the method as it's run here weren't blind: the calculation, and our rules for which values count, were refined after results on those cases had been seen, though nothing was fitted to them."}, "values": {"host_band_gap_eV": 2.27, "stable_charges": [3, -1, -3], "transition_levels": [{"charges": "+3/-1", "above_valence_band_eV": 1.03, "below_conduction_band_eV": 1.24}, {"charges": "-1/-3", "above_valence_band_eV": 2.21, "below_conduction_band_eV": 0.07}]}}, "DD-RSH-CAM": {"method": {"name": "DD-RSH-CAM supercell at one k-point, with the atoms relaxed from where r²SCAN left them after a search in PBEsol, and corrected for its size, with r²SCAN's changes of energy in a larger supercell of 160 atoms", "program": "Our DFT code, after the semilocal runs in VASP 6.6.1, with our own scripts for the search, the relaxations and the size correction", "known_error": "As it's run here, 20 levels of single acceptors were 0.53 eV from measured ones on average, or 122% of their mean depth, and mostly too deep. We count that as a miss. It gave no value for 4 more, which may be the harder ones. The tests of the method as it's run here weren't blind: the calculation, and our rules for which values count, were refined after results on those cases had been seen, though nothing was fitted to them."}, "values": {"host_band_gap_eV": 2.31, "stable_charges": [3, -1, -3], "transition_levels": [{"charges": "+3/-1", "above_valence_band_eV": 1.13, "below_conduction_band_eV": 1.18}, {"charges": "-1/-3", "above_valence_band_eV": 2.25, "below_conduction_band_eV": 0.06}]}}}, "agreement": "The functionals r²SCAN, HSE06 and DD-RSH-CAM agree that this defect can turn positive (a donor level) or negative (an acceptor level), and that it is stable at a charge of +3, −1 and −3. A level counts here however deep it is, and needn't dope the crystal. Further charges may be stable in r²SCAN. Of the levels that can be compared, (+3/−1) differs most: r²SCAN, HSE06 and DD-RSH-CAM put it 42%, 45% and 49% of the way up their gaps, and differ by 7% of the gap. These results aren't independent: the hybrids start from r²SCAN's structures and spins, or from each other's, and try no other charge, and r²SCAN takes HSE06's band edges.", "formation_energy_from_the_elements_in_mid_gap": {"about": "The guest comes from its element at 0 K, and any atom that it replaces returns to its own, so no compound limits their chemical potentials. The Fermi level is in the middle of HSE06's gap, and each method has its own lowest charge there. The elements have r²SCAN's structures and magnetic orders in each method, but for weak moments and moves worth under 0.05 eV, and any change that r²SCAN found in a larger supercell is added in each. Unless it's noted otherwise, the r²SCAN and rev-vdW-DF2 values are VASP's, shifted by our DFT code's difference from it on single points in r²SCAN. The HSE06 value comes from the same code and supercells as its levels, with no dispersion forces. The rev-vdW-DF2 value comes from single points in VASP on r²SCAN's structures and spins, at each charge within 0.5 eV of the lowest in r²SCAN. HSE06's and rev-vdW-DF2's formation energies haven't been checked against measurements. HSE06's value rests on elemental Ta, and a hybrid is poorly suited to a metal with partly filled d bands.", "r²SCAN": {"program": "VASP, shifted towards our DFT code", "charge": -1, "energy_eV": 7.8}, "HSE06": {"program": "our DFT code", "charge": -1, "energy_eV": 8.01, "by_charge_with_fermi_level_at_valence_band_top_eV": {"+3": 5.01, "−1": 9.14, "−3": 13.55}}, "rev-vdW-DF2": {"program": "VASP, shifted towards our DFT code", "charge": -1, "energy_eV": 7.49}, "agreement": {"on_the_sign": "they agree", "spread_eV": 0.52, "spread_as_percent_of_the_mean_size": 7}}, "explaining_quantities": {"about": "These are for the first supercell, and the charges that came out stable, except those whose energy is only an estimate. Each functional relaxes from the last one's structure, and stops once it's predicted to gain under 8 meV more (16 in r²SCAN, after its first step), so distances may be a few hundredths of an Å off its own minimum, or still the last one's. One k-point can split bonds that should be equal, by as much as 6% for a soft centre in a narrow gap, and so a splitting of that size doesn't show a real distortion. A guest's move off its site may be false too. Orbitals are Kohn–Sham ones at the supercell's one k-point, which misses the band edges, and count from that functional's own valence-band top with no correction for the cell's charge, so they aren't transition levels. The nearest atoms needn't all be bonded.", "host_band_edges_on_r²SCAN's_structure_with_the_mean_potentials_aligned": {"r²SCAN": {"valence_band_top_eV": 0.0, "conduction_band_bottom_eV": 1.58}, "HSE06": {"valence_band_top_eV": -0.42, "conduction_band_bottom_eV": 1.85}}, "host_static_permittivity_in_r²SCAN_principal_values": [33.6, 38.1, 57.0], "r²SCAN": {"moments_and_shares": "within VASP's atomic spheres", "nearest_atoms_of_the_replaced_atom_Å": {"N": [1.95, 2.03, 2.04, 2.04, 2.23, 2.26]}, "by_charge": {"+3": {"nearest_atoms_Å": {"N": [2.11, 2.55, 2.63, 2.67, 3.0], "Ta": [2.99]}, "guest_off_its_site_Å": 1.73, "largest_move_of_a_host_atom_Å": 1.78, "the_cell's_moment_μB": 0, "highest_filled_orbital": {"eV": -0.2, "percent_on_the_guest": 4}, "lowest_empty_orbital": {"eV": 1.55, "percent_on_the_guest": 4}}, "-1": {"nearest_atoms_Å": {"N": [2.06, 2.14, 2.14, 2.27, 2.33, 2.49]}, "guest_off_its_site_Å": 0.14, "largest_move_of_a_host_atom_Å": 0.23, "the_cell's_moment_μB": 0, "highest_filled_orbital": {"eV": -0.18, "percent_on_the_guest": 1}, "lowest_empty_orbital": {"eV": 1.87, "percent_on_the_guest": 19}}, "-3": {"nearest_atoms_Å": {"N": [2.16, 2.29, 2.29, 2.42, 2.5, 2.66]}, "guest_off_its_site_Å": 0.28, "largest_move_of_a_host_atom_Å": 0.5, "the_cell's_moment_μB": 0, "highest_filled_orbital": {"eV": 1.19, "percent_on_the_guest": 25}, "lowest_empty_orbital": {"eV": 2.12, "percent_on_the_guest": 0}}}}, "HSE06": {"moments_and_shares": "Hirshfeld's and Voronoi's, in our DFT code", "nearest_atoms_of_the_replaced_atom_Å": {"N": [1.95, 2.03, 2.04, 2.04, 2.23, 2.25]}, "by_charge": {"+3": {"nearest_atoms_Å": {"N": [2.11, 2.48, 2.63, 2.73, 2.97], "Ta": [2.98]}, "guest_off_its_site_Å": 1.79, "largest_move_of_a_host_atom_Å": 1.76, "the_cell's_moment_μB": 0, "highest_filled_orbital": {"eV": -0.17, "percent_on_the_guest": 5}, "lowest_empty_orbital": {"eV": 2.62, "percent_on_the_guest": 3}}, "-1": {"nearest_atoms_Å": {"N": [2.07, 2.14, 2.14, 2.27, 2.33, 2.49]}, "guest_off_its_site_Å": 0.13, "largest_move_of_a_host_atom_Å": 0.23, "the_cell's_moment_μB": 0, "highest_filled_orbital": {"eV": -0.18, "percent_on_the_guest": 1}, "lowest_empty_orbital": {"eV": 2.61, "percent_on_the_guest": 15}}, "-3": {"nearest_atoms_Å": {"N": [2.18, 2.3, 2.31, 2.41, 2.51, 2.66]}, "guest_off_its_site_Å": 0.26, "largest_move_of_a_host_atom_Å": 0.51, "the_cell's_moment_μB": 0, "highest_filled_orbital": {"eV": 1.38, "percent_on_the_guest": 22}, "lowest_empty_orbital": {"eV": 2.83, "percent_on_the_guest": 0}}}}, "DD-RSH-CAM": {"moments_and_shares": "Hirshfeld's and Voronoi's, in our DFT code", "nearest_atoms_of_the_replaced_atom_Å": {"N": [1.95, 2.03, 2.04, 2.04, 2.23, 2.25]}, "by_charge": {"+3": {"nearest_atoms_Å": {"N": [2.11, 2.49, 2.62, 2.73, 2.98], "Ta": [2.98]}, "guest_off_its_site_Å": 1.77, "largest_move_of_a_host_atom_Å": 1.79, "the_cell's_moment_μB": 0, "highest_filled_orbital": {"eV": -0.16, "percent_on_the_guest": 6}, "lowest_empty_orbital": {"eV": 2.71, "percent_on_the_guest": 3}}, "-1": {"nearest_atoms_Å": {"N": [2.07, 2.15, 2.15, 2.27, 2.33, 2.48]}, "guest_off_its_site_Å": 0.13, "largest_move_of_a_host_atom_Å": 0.23, "the_cell's_moment_μB": 0, "highest_filled_orbital": {"eV": -0.19, "percent_on_the_guest": 1}, "lowest_empty_orbital": {"eV": 2.67, "percent_on_the_guest": 14}}, "-3": {"nearest_atoms_Å": {"N": [2.18, 2.3, 2.3, 2.41, 2.51, 2.65]}, "guest_off_its_site_Å": 0.26, "largest_move_of_a_host_atom_Å": 0.51, "the_cell's_moment_μB": 0, "highest_filled_orbital": {"eV": 1.42, "percent_on_the_guest": 22}, "lowest_empty_orbital": {"eV": 2.86, "percent_on_the_guest": 0}}}}}, "structure": {"host": {"relaxed_in": "r²SCAN", "relaxed_by": "our DFT code", "cell": {"a": 3.872, "b": 10.262, "c": 10.298}, "sites": [["Ta", "4c", 0, 0.1966, 0.25], ["Ta", "8f", 0, 0.1334, 0.56], ["N", "4c", 0, 0.763, 0.25], ["N", "8f", 0, 0.047, 0.1187], ["N", "8f", 0, 0.3079, 0.0741]], "starting_structure": "a measured one from the Crystallography Open Database"}, "defect_in_r²SCAN": {"supercell_vectors_Å": [[0.0, -10.262, 0.0], [0.0, 0.0, 10.298], [-9.681, -5.131, 0.0]], "the_16_nearest_atoms_from_the_guest_by_charge_Å": {"+3": [["N", 0.89, 1.86, -0.41], ["N", 2.46, -0.68, 0.01], ["N", -1.06, 0.15, -2.4], ["N", -2.64, 0.22, -0.36], ["Ta", -1.19, -1.72, -2.14], ["N", -1.21, -0.7, 2.65], ["N", 0.78, -2.16, -1.97], ["N", -1.18, 2.37, 1.51], ["Ta", -1.18, -2.37, 1.61], ["Ta", 2.8, 1.22, -0.59], ["N", -2.84, 1.33, -0.25], ["N", 0.79, -2.91, 1.42], ["Ta", 0.74, 2.97, 1.39], ["N", -1.19, -3.12, -0.41], ["Ta", 2.75, -1.57, -1.85], ["N", 0.76, 1.75, 3.2]], "-1": [["N", 0.0, -2.01, 0.45], ["N", -2.01, 0.74, 0.05], ["N", 2.01, 0.74, 0.05], ["N", 0.0, -0.88, -2.1], ["N", 0.0, 1.28, 1.95], ["N", 0.0, 1.94, -1.56], ["Ta", 0.0, -2.69, -1.46], ["Ta", -1.96, 1.86, 1.87], ["Ta", 1.98, 1.86, 1.87], ["Ta", -0.01, 0.71, -3.31], ["Ta", 1.93, 2.46, -1.36], ["Ta", -1.93, 2.46, -1.35], ["N", 0.01, -1.78, 3.15], ["Ta", 0.0, 0.09, 3.77], ["Ta", 0.01, -3.36, 1.83], ["Ta", -3.88, 0.07, -0.13]], "-3": [["N", 0.08, -2.15, 0.25], ["N", 2.09, 0.92, -0.04], ["N", -2.09, 0.92, -0.04], ["N", 0.0, -0.81, -2.28], ["N", 0.01, 1.56, 1.95], ["N", 0.0, 2.06, -1.68], ["Ta", 0.01, -2.57, -1.63], ["Ta", -1.95, 1.97, 1.75], ["Ta", 1.99, 1.97, 1.74], ["N", 0.0, -1.68, 3.02], ["Ta", -0.01, 0.82, -3.39], ["Ta", -1.94, 2.53, -1.42], ["Ta", 1.94, 2.53, -1.43], ["Ta", 0.0, 0.2, 3.65], ["Ta", 0.01, -3.29, 1.74], ["Ta", -3.9, 0.22, -0.22]]}}}, "notes": {"on all the methods": ["Charges from +3 to −3 were calculated, in a supercell of 80 atoms whose images lie 10.3 Å apart. There, at one mean-value k-point, away from Γ, VASP relaxed 126 defect structures with PBEsol, and then, with r²SCAN, the best at each charge that the defect held. A relaxation stops, often at its first step in the second functional, once it is predicted to gain under 4 meV more in the first or 8 meV in the second (16 after its first step), and that gain is counted. One that runs out of steps may have up to 50 meV left. The size correction (after Kumagai and Oba) uses a static permittivity of 34 to 57 by axis. Of the structures in PBEsol, 44 began from random distortions on the reported site, at charges of +3, +2, −1, −2 and −3, and 18 of these came to no usable end. Where PBEsol left other forms near the best there, the lowest few were relaxed in r²SCAN too. Last, two in PBEsol began from the best structure of a nearby charge. That stage found no clearly lower state that is counted. Each of two sites of Ta had its own search through the charges. The numbers here are for the site Ta2, on which the defect costs least in r²SCAN, to within 0.05 eV, at a charge of +3.", "Spin–orbit coupling is left out, and could move a level in the 6p shell of Pb by half an eV or more, though hardly one in its 6s shell. That near the conduction-band bottom, and at so high a charge, (−1/−3) may not lie in the gap at all, given the error of the correction for the cell's size.", "The levels on the other site are only for information, and are from r²SCAN's energies in the first supercell, counted from HSE06's valence-band top. On Ta1 it costs 0.15 eV less in mid-gap, and has (0/−1) shallow, under 0.01 eV from the valence-band top by a hydrogen-like model; (−1/−3) at 2.01 eV.", "This Pb has no valence electron left to give once the defect's charge is −1, so at +3 the further holes are on the host's atoms.", "Only the nearest neighbours are listed, so longer bonds may be left out.", "An element's sites are numbered in the order in which the structure lists them.", "Every value leaves out spin–orbit coupling, which in r²SCAN hardly changes the host's gap.", "The host was relaxed with its symmetry kept. On a coarser k-mesh that both codes took, VASP's gap with the supercell's PAW files differs from our DFT code's in HSE06 by −0.074 eV (−3.2%), and in DD-RSH-CAM by −0.147 eV (−6.4%). The conduction-band bottom is set by our DFT code's gap, so depths below it from VASP's cells would change by as much against VASP's own.", "DD-RSH-CAM's share of exact exchange comes from the electronic permittivity in r²SCAN, and wasn't made self-consistent. Fitted to the screening in the random-phase approximation on r²SCAN's bands, its inverse range is 1.43 Å⁻¹.", "The search can still miss a lower structure. In 91 settled defects of a random sample, twelve further random starting structures at each charge that they held lowered the least energy at some Fermi level by over 0.1 eV in 11, in r²SCAN's first supercell. The median of those falls was 0.4 eV (17% of the gap), and the largest 1.9 eV. Counting unstable charges too, 27 of 424 states fell by over 0.1 eV. This record's values include no such further random structures.", "To scale any error here, 0.1 eV is 4.4% of this crystal's gap in HSE06. The tests and other runs of ours that the methods' notes cite mostly used earlier builds of the programs."], "on r²SCAN": ["Aligned by the mean electrostatic potential, HSE06's valence-band top lies 0.42 eV below r²SCAN's, and its conduction-band bottom 0.26 eV above r²SCAN's, whose gap is 1.58 eV with the supercell's settings. Unless it is said below, a deep level stays put while those edges move, so its depth changes by that edge's shift.", "With r²SCAN, VASP also relaxed the states that are stable or nearly so in a larger supercell, of 160 atoms whose images lie 12.9 Å apart, and corrected them likewise. That changed their energies by +0.14 eV at +3, +0.04 eV at +2, +0.08 eV at +1, −0.01 eV at 0, +0.01 eV at −1, +0.06 eV at −2 and +0.09 eV at −3. The results include those changes, while the structures are the first cell's. Any other charge takes the change of the nearest one that was repeated. Counting from the valence-band top, the first cell alone gave (+3/−1) at 0.99 eV; (−1/−3) at 2.09 eV.", "The level (+3/−1) takes more than one electron at once (negative U), and there the charge +2 lies 0.37 eV higher, +1 lies 1.21 eV higher and 0 lies 0.79 eV higher with its hole self-trapped (and its self-interaction taken out). The level (−1/−3) takes more than one electron at once, but there the charge −2 lies 0.09 eV higher, so near that a negative U isn't shown.", "At a charge of −1, it has 6 N at 2.06 to 2.49 Å, where Ta had 6 N at 1.95 to 2.26 Å. At a charge of −3, it has 5 N at 2.16 to 2.50 Å, where Ta had 6 N at 1.95 to 2.26 Å (of which 1 N is now 2.66 Å away), and lies 0.3 Å off the site. At a charge of +3, it has 2 N at 2.11 to 2.55 Å, where Ta had 6 N at 1.95 to 2.26 Å (of which 5 N are now 2.63 to 3.78 Å away), and lies 1.7 Å off the site, and one N atom has moved 1.8 Å off its site, and two N have formed a bond of 1.13 Å.", "By these energies the crystal can't form from N₂ at 1000 K and 1 bar (−1.03 eV for N), so the growth that needs the least of that gas is taken, whether or not it is the best.", "These further numbers aren't settled. The distortion that traps the hole costs 0.44 eV, so that its light would peak at 1.67 eV.", "With the Fermi level at the valence-band top, the formation energy is 6.49 eV at a charge of +1 and 7.02 eV at 0. By these runs those charges are never stable.", "The level (−1/−3) lies inside r²SCAN's own conduction band, and would leave the gap if it moved with that edge to HSE06's.", "The chemical potentials rest on energies at 0 K in r²SCAN, by our DFT code, of the elements, the host and any competing phases, each relaxed within its symmetry and searched for lower magnetic states in small cells. Those phases were picked from lists of known and predicted crystals by earlier calculations and learned potentials' estimates, so one may have been missed. Unmeasured cells that seem to be only the host with a little of the guest weren't counted.", "The potentials depend on a compound of which our lists have no measured structure. If it isn't really so stable, the defect would usually cost less."], "on HSE06": ["Our DFT code then relaxed the perfect cell and eight of the defect's structures in HSE06, on the same lattice. The perfect cell's atoms moved by up to 0.01 Å, which gained 0.03 eV, and the defect's structures were given the same moves beforehand. The valence-band top and the gap of 2.27 eV are HSE06's by our DFT code for the crystal's own cell, whose atoms were relaxed likewise, but on a k-mesh and with its symmetry kept. That hardly changed the gap.", "At each structure's end our DFT code searched for a lower electronic state, with the net spin free. The atoms were held in that search, so it can miss a state that is lower only once they have moved. For the states that count it found none more than 0.03 eV lower.", "With r²SCAN, VASP also relaxed the states that are stable or nearly so in a larger supercell, of 160 atoms whose images lie 12.9 Å apart, and corrected them likewise. That changed their energies by +0.14 eV at +3, +0.04 eV at +2, +0.08 eV at +1, −0.01 eV at 0, +0.01 eV at −1, +0.06 eV at −2 and +0.09 eV at −3. HSE06 wasn't run in that cell, and its energies at those charges are given the same changes. Any other charge takes the change of the nearest one that was repeated.", "As the Fermi level rises through the gap, the defect's charge goes from +3 to −1, then −3. (+3/−1) lies 1.03 eV above the valence-band top and 1.24 eV below the conduction-band bottom. It takes more than one electron at once (negative U), and there the charge +2 lies 0.50 eV higher, +1 lies 1.37 eV higher and 0 lies 0.70 eV higher. (−1/−3) lies 2.21 eV above the valence-band top and 0.07 eV below the conduction-band bottom. It takes more than one electron at once (negative U), and there the charge −2 lies 0.12 eV higher.", "Counting from the valence-band top, the study from r²SCAN's energies, in the same gap, has (+3/−1) at 0.96 eV; (−1/−3) at 2.13 eV.", "At a charge of −1, it has 6 N at 2.07 to 2.49 Å, where Ta had 6 N at 1.95 to 2.25 Å. At a charge of −3, it has 6 N at 2.18 to 2.66 Å, where Ta had 6 N at 1.95 to 2.25 Å, and lies 0.3 Å off the site. At a charge of +3, it has 2 N at 2.11 to 2.48 Å, where Ta had 6 N at 1.95 to 2.25 Å (of which 5 N are now 2.63 to 3.83 Å away), and lies 1.8 Å off the site, and one N atom has moved 1.8 Å off its site, and two N have formed a bond of 1.10 Å.", "The defect's own relaxation in HSE06 gained 0.13 eV at +3, 0.07 eV at +2, 0.07 eV at +1, 0.05 eV at 0, 0.01 eV at −1, 0.01 eV at −2 and 0.01 eV at −3."], "on DD-RSH-CAM": ["Our DFT code then relaxed the perfect cell and eight of the defect's structures in DD-RSH-CAM, on the same lattice. The perfect cell's atoms moved by up to 0.01 Å, which gained 0.04 eV, and the defect's structures were given the same moves beforehand. The valence-band top and the gap of 2.31 eV are DD-RSH-CAM's by our DFT code for the crystal's own cell, whose atoms were relaxed likewise, but on a k-mesh and with its symmetry kept. That widened the gap by 0.01 eV. DD-RSH-CAM's share of exact exchange falls from 100% at short range to 11% at long range, which is the inverse of the crystal's electronic permittivity, and is half way between at 0.3 Å. Where a band edge is made of d levels whose shell isn't full, DD-RSH-CAM's gap can be far too wide: by 1 to 3 eV in the monoxides from MnO to NiO (Liu et al., 2020, J. Phys.: Condens. Matter 32, 015502). In our tests it is 0.7 eV too wide in TiO₂, whose shell is empty, and in LiCoO₂, whose cobalt has no moment, it is 6.5 eV where HSE06 gives 4.2.", "At each structure's end our DFT code searched for a lower electronic state, with the net spin free. The atoms were held in that search, so it can miss a state that is lower only once they have moved. For the states that count it found none more than 0.03 eV lower.", "With r²SCAN, VASP also relaxed the states that are stable or nearly so in a larger supercell, of 160 atoms whose images lie 12.9 Å apart, and corrected them likewise. That changed their energies by +0.14 eV at +3, +0.04 eV at +2, +0.08 eV at +1, −0.01 eV at 0, +0.01 eV at −1, +0.06 eV at −2 and +0.09 eV at −3. DD-RSH-CAM wasn't run in that cell, and its energies at those charges are given the same changes. Any other charge takes the change of the nearest one that was repeated.", "As the Fermi level rises through the gap, the defect's charge goes from +3 to −1, then −3. (+3/−1) lies 1.13 eV above the valence-band top and 1.18 eV below the conduction-band bottom. It takes more than one electron at once (negative U), and there the charge +2 lies 0.49 eV higher, +1 lies 1.37 eV higher and 0 lies 0.69 eV higher. (−1/−3) lies 2.25 eV above the valence-band top and 0.06 eV below the conduction-band bottom. It takes more than one electron at once (negative U), and there the charge −2 lies 0.11 eV higher.", "Counting from the valence-band top, the study from r²SCAN's energies, in HSE06's gap of 2.3 eV, has (+3/−1) at 0.96 eV; (−1/−3) at 2.13 eV. That puts (+3/−1) 1.31 eV and (−1/−3) 0.14 eV below HSE06's conduction-band bottom.", "At a charge of −1, it has 6 N at 2.07 to 2.48 Å, where Ta had 6 N at 1.94 to 2.25 Å. At a charge of −3, it has 6 N at 2.18 to 2.65 Å, where Ta had 6 N at 1.94 to 2.25 Å, and lies 0.3 Å off the site. At a charge of +3, it has 2 N at 2.11 to 2.49 Å, where Ta had 6 N at 1.94 to 2.25 Å (of which 5 N are now 2.62 to 3.81 Å away), and lies 1.8 Å off the site, and one N atom has moved 1.8 Å off its site, and two N have formed a bond of 1.09 Å.", "The defect's own relaxation in DD-RSH-CAM gained 0.16 eV at +3, 0.08 eV at +2, 0.10 eV at +1, 0.06 eV at 0, 0.01 eV at −1, 0.01 eV at −2 and 0.01 eV at −3."]}, "run_times": ["HSE06 single point, with a search for lower states, in our DFT code (80 atoms): 618 s on 8 vCPUs (AMD EPYC).", "HSE06 relaxation, with a search for lower states, in our DFT code, 9 runs (80 atoms): 414 to 4,600 s each on 8 vCPUs (AMD EPYC, Intel Xeon).", "HSE06 band edges of the host in our DFT code (16 atoms): 33 s on 16 vCPUs (AMD EPYC).", "HSE06 relaxation of the host's own cell in our DFT code (16 atoms): 104 s on 8 vCPUs (AMD EPYC).", "HSE06 band edges of the host in our DFT code (16 atoms): 78 s on 8 vCPUs (AMD EPYC).", "DD-RSH-CAM single point, with a search for lower states, in our DFT code (80 atoms): 937 s on 8 vCPUs (AMD EPYC).", "DD-RSH-CAM relaxation, with a search for lower states, in our DFT code, 9 runs (80 atoms): 778 to 3,715 s each on 8 vCPUs (AMD EPYC, Intel Xeon).", "DD-RSH-CAM band edges of the host in our DFT code (16 atoms): 43 s on 16 vCPUs (AMD EPYC).", "DD-RSH-CAM relaxation of the host's own cell in our DFT code (16 atoms): 138 s on 8 vCPUs (AMD EPYC).", "DD-RSH-CAM band edges of the host in our DFT code (16 atoms): 245 s on 8 vCPUs (Intel Xeon).", "HSE06 single point of a reference in our DFT code, 2 runs (1 atoms): 34 s each on 8 vCPUs (AMD EPYC).", "r²SCAN single point, with a search for lower states, in our DFT code, 4 runs (80 atoms): 58 to 220 s each on 8 vCPUs (AMD EPYC, Intel Xeon).", "r²SCAN single point of a reference in our DFT code, 2 runs (1 atoms): 3 to 5 s each on 8 vCPUs (AMD EPYC).", "G₀W₀ of the host in our DFT code (16 atoms): 69 s on 16 vCPUs (Intel Xeon).", "G₀W₀ of a doped supercell in our DFT code, 2 runs (80 atoms): 114 to 122 s each on 16 vCPUs (AMD EPYC)."]}